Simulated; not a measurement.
{"formula": "CaCuGe2O6", "space_group": "P2_1/c", "property": "electronic permittivity and Born charges", "method": {"name": "HSE06 perturbation theory, with the ions held, on the structure from r²SCAN, in its magnetic order", "program": "dft", "known_error": "In our tests of HSE06 on 15 magnetic insulators, beside four in which it gave no value or didn't finish, the electronic permittivity was typically 6% from the measured one, and no crystal's mean error was much over 10%, except in two compounds of Eu, whose values were 20 and 51% too high."}, "notes": ["The indices and the reflectance, at normal incidence, hold well below the gap and above the vibrations, and the polarisability is by Clausius and Mossotti's relation. A single permittivity is a mean over directions, and the single index and the reflectance follow from the mean electronic permittivity. The principal indices are listed lowest first, and the birefringence is their spread.", "Tensors have x along a and y in the plane of a and b, and a Born tensor is that of the atom at its site's listed position, with a row for each direction of the field. An element's sites are numbered in the structure's order.", "The structure's stability wasn't tested in HSE06.", "The remaining notes are on the crystal's structure and ground state.", "r²SCAN can choose the wrong magnetic order, or give one to a crystal that really has none."], "caution": "The crystal's structure or ground state is in some doubt; see the notes after the results.", "structure": {"cell": {"a": 10.115, "b": 9.236, "c": 5.188, "beta": 104.35}, "sites": [["Ca", "4e", 0.213, 0.0454, 0.0267], ["Cu", "4e", 0.2743, 0.661, 0.0258], ["Ge", "4e", 0.0073, 0.1488, 0.4193], ["Ge", "4e", 0.4487, 0.1507, 0.6517], ["O", "4e", 0.0608, 0.523, 0.822], ["O", "4e", 0.0999, 0.2522, 0.696], ["O", "4e", 0.1613, 0.6817, 0.2746], ["O", "4e", 0.3474, 0.0151, 0.7226], ["O", "4e", 0.3745, 0.635, 0.7589], ["O", "4e", 0.3978, 0.1912, 0.3038]], "relaxed_in": "r²SCAN", "starting_structure": "a measured one from the Crystallography Open Database"}, "values": {"electronic_permittivity": 3.46, "refractive_index": 1.86, "principal_refractive_indices": [1.829, 1.866, 1.883], "birefringence": 0.054, "reflectance_below_the_gap": 0.09, "electronic_polarisability_Å3_per_formula_unit": 12.6, "electronic_permittivity_tensor": [[3.49, 0, -0.09], [0, 3.48, 0], [-0.09, 0, 3.4]], "born_charges_e": [{"site": "Ca", "mean": 2.53, "tensor": [[2.61, -0.34, -0.06], [-0.09, 2.43, 0.08], [-0.04, 0.07, 2.55]]}, {"site": "Cu", "mean": 2.11, "tensor": [[2.16, -0.23, -0.21], [-0.21, 2.16, -0.3], [-0.06, -0.22, 2.0]]}, {"site": "Ge1", "mean": 3.6, "tensor": [[3.33, -0.13, -0.18], [0.5, 3.85, -0.45], [-0.42, -0.34, 3.63]]}, {"site": "Ge2", "mean": 3.37, "tensor": [[3.5, 0.1, -0.14], [0.15, 3.32, -0.28], [-0.17, 0.38, 3.27]]}, {"site": "O1", "mean": -2.0, "tensor": [[-1.9, -0.34, 0.28], [0.03, -2.3, -0.32], [0.32, -0.32, -1.8]]}, {"site": "O2", "mean": -2.03, "tensor": [[-1.71, 0.07, 0.22], [0.04, -2.1, -0.51], [0.31, -0.56, -2.29]]}, {"site": "O3", "mean": -1.94, "tensor": [[-2.19, -0.21, -0.18], [-0.21, -1.71, -0.42], [-0.16, -0.33, -1.91]]}, {"site": "O4", "mean": -1.81, "tensor": [[-1.85, -0.45, 0.18], [-0.59, -2.11, -0.14], [0.15, -0.22, -1.47]]}, {"site": "O5", "mean": -1.86, "tensor": [[-2.42, 0.02, 0.01], [-0.06, -1.57, 0.01], [-0.06, 0.12, -1.6]]}, {"site": "O6", "mean": -1.96, "tensor": [[-1.53, -0.31, 0.07], [-0.33, -1.97, 0.56], [0.13, 0.66, -2.39]]}]}, "ground_state": {"method": "r²SCAN", "program": "dft", "energy_above_hull_meV_per_atom": 38, "magnetic_order": "antiferromagnetic"}, "notes_on_the_results": {"notes": ["The remaining notes are on the crystal's structure and ground state.", "Without a U, the gap in r²SCAN of a compound with moments on an open d shell can be several times too narrow."]}, "run_times": {"this_property": ["HSE06 single point (80 atoms, 6 k-points, spin-polarised): 4.2 min on 16 vCPUs (Intel Xeon).", "HSE06 DFPT permittivity and Born charges with their ground state (80 atoms, 6 k-points, further k-points of its own for the field's response, spin-polarised): 53 min on 32 vCPUs (Intel Xeon).", "Together these used 29 vCPU-hours."]}}